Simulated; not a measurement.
{"formula": "Ba3RhN3", "space_group": "P6_3/m", "property": "relaxed structure and formation energy", "method": {"name": "r²SCAN", "program": "dft", "known_error": "On compounds other than oxides and halides in our tests, it missed measured formation enthalpies by 0.06 eV per atom and volumes by 1.6% on average. Its competing phases and elements may have used any of our builds. Put on one zero, their energies agreed within 0.13 meV per atom in nine of ten, but about one magnetic run in fifty ended in another state."}, "notes": ["A learned potential took the relaxation's first steps, and DFT finished it. No distortion of lower symmetry was looked for, except any that an order of spins or orbitals brings, so the crystal may be unstable against one.", "The hull is built from a list of measured and predicted phases of these elements, in the same method. Most of those were relaxed by a learned potential and then loosely by DFT, which in a few left the potential's cell as it was.", "In our tests the cohesive energies of 22 transition metals missed by 0.4 eV per atom on average, and a compound carries its elements' errors in proportion.", "The states at the Fermi level are averaged over about 0.1 eV.", "The formation energy is relative to bcc Ba, fcc Rh and N₂ molecules.", "Our list of phases has no other structure of this formula, so none was compared.", "r²SCAN can give a metal moments that are too large, or that the real one lacks, and can choose the wrong order."], "caution": "Some of these results are doubtful; see the notes after them.", "structure": {"cell": {"a": 8.077, "c": 5.601}, "sites": [["Ba", "6h", 0.3648, 0.0977, 0.25], ["Rh", "2c", "1/3", "2/3", 0.25], ["N", "6h", 0.1141, 0.6897, 0.25]], "relaxed_in": "r²SCAN", "before_relaxation": {"source": "a calculated one from the Open Quantum Materials Database", "space_group": "P6_3/m", "cell": {"a": 8.12, "c": 5.589}, "sites": [["Ba", "6h", 0.3647, 0.0967, 0.25], ["Rh", "2c", "1/3", "2/3", 0.25], ["N", "6h", 0.1106, 0.6863, 0.25]]}}, "values": {"formation_energy_eV_per_atom": -0.552, "energy_above_hull_meV_per_atom": 82, "cohesive_energy_eV_per_atom": 4.25, "band_gap_eV": 0.0, "states_at_fermi_level_per_eV_per_atom": 0.48, "unenhanced_sommerfeld_coefficient_mJ_per_K2_per_mol_of_atoms": 1.12, "density_g_per_cm3": 5.84, "volume_Å3_per_atom": 22.6, "magnetic_order": "ferrimagnetic", "kind_of_order_is_decided_in_this_method": false, "net_moment_μB_per_formula_unit": 0.53, "dimensions_of_bonding": 3, "is_polar": false, "nearest_neighbours_Å": {"Rh–N": 1.87, "Ba–N": 2.83}, "neighbours": {"Ba": "5 N (2 at 2.83, 2 at 2.88 and 1 at 2.96 Å)", "Rh": "3 N at 1.87 Å [RhN₃ trigonal plane]", "N": "1 Rh at 1.87 Å and 5 Ba (2 at 2.83, 2 at 2.88 and 1 at 2.96 Å)"}, "shortest_distances_of_other_pairs_Å": {"Ba–Rh": 3.36, "Ba–Ba": 3.84}, "lowest_mixture_of_other_formulas": [{"formula": "BaRhN", "space_group": "P4/mmm", "share_of_atoms": 0.429, "formation_energy_eV_per_atom": -0.614, "structure_is_from": "our own calculations"}, {"formula": "Ba12N7", "space_group": "P2/m", "share_of_atoms": 0.319, "formation_energy_eV_per_atom": -0.624, "structure_is_from": "our own calculations"}, {"formula": "BaN2", "space_group": "C2/c", "share_of_atoms": 0.252, "formation_energy_eV_per_atom": -0.68, "structure_is_from": "the Materials Project"}], "energy_above_that_mixture_meV_per_atom": 82}, "notes_on_the_results": {"notes": ["Through its 5 N, Ba shares edges with 6 Ba and 1 Rh, and corners with 8 Ba (Ba–N–Ba 82 to 173°) and 3 Rh. Through its 3 N, Rh shares edges with 3 Ba, and corners with 9 Ba.", "The relaxed crystal is itself among the listed phases, one built by analogy with a form of Ba₃IrN₃.", "The magnetic order is undecided, since the lowest states are too close to rank with confidence."]}, "run_times": {"relaxation_and_ground_state": ["r²SCAN single point, 4 runs (14 atoms): from 7 s (175 k-points, light settings) to 52 s (80 k-points, spin-polarised, light settings) on 4 vCPUs (AMD EPYC), summing to 92 s.", "r²SCAN single point, 13 runs (spin-polarised): from 9 s (14 atoms, 175 k-points, light settings) to 61 s (28 atoms, 162 k-points) on 16 vCPUs (AMD EPYC), summing to 5.4 min.", "r²SCAN relaxation, 9 runs (spin-polarised): from 17 s (14 atoms, 175 k-points, 6 steps) to 1.8 min (14 atoms, 288 k-points, 5 steps) on 16 vCPUs (AMD EPYC), summing to 7.6 min.", "r²SCAN single point with band energies (14 atoms, 324 k-points, bands at 96 k-points, spin-polarised): 55 s on 16 vCPUs (AMD EPYC).", "Together these used 3.8 vCPU-hours."]}}